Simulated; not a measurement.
{"formula": "Y2Se3", "space_group": "P2_1/m", "property": "orbital make-up of the electronic states", "method": {"name": "r²SCAN+rVV10, with Löwdin's projections of the states", "program": "our DFT code", "known_error": "In our tests on 61 crystals, our DFT code and VASP agreed within 0.05 eV on a centre and 1 point on a share nine times in ten, but another choice of orbitals often changes a share by 10 to 60% of itself, and typically moves a centre by 0.1 eV, or by 0.3 for an early metal's d and 0.7 for a metal's p."}, "notes": ["Our DFT code projects the states on free atoms' orbitals, made orthogonal by Löwdin's method, and our own script averages over energy, so counts and shares are approximate.", "A shell's centre is the mean energy of the middle 80% of its filled states, over all its element's atoms, and its marks are the means around their 10% and 90% points. Its count includes its share of the bonds, so a formally empty shell has one too.", "Energies are from the valence-band top, and states are counted down to −17 eV. A shell may have gaps between its marks, so its centre is a mean and needn't be a level. Weight in a distant band can pull a mark far out, and the centre too.", "The shares of the highest filled and the lowest empty state are means over any states that are degenerate with them. Those within 0.3 eV can differ, since a flatter band nearby can outweigh that state.", "The rest of the states lies in shells that aren't named, such as most elements' outer s, or in no orbital, as between the atoms. Most metals' empty p shells aren't projected on, so their neighbours' counts and shares take in part of that weight.", "The d shell of Y is wide enough to take in part of the neighbours' states, so its weight in the filled states can be too high.", "These states are calculated without spin–orbit coupling, which would split Se 4p.", "The remaining notes are on the crystal's structure and ground state.", "The gap in r²SCAN+rVV10 is typically 20 to 30% too narrow, by our tests."], "caution": "The crystal's structure or ground state is in some doubt; see the notes after the results.", "values": {"filled_shells": {"Y 4d": {"electrons_per_atom": 1.7, "centre_eV": null, "lower_mark_eV": null, "upper_mark_eV": -0.8}, "Se 4p": {"electrons_per_atom": 4.7, "centre_eV": -1.75, "lower_mark_eV": -3.2, "upper_mark_eV": -0.6}}, "shares_within_0.3_eV_of_the_valence_band_top_percent": {"Se 4p": 86, "Y 4d": 11, "the rest": 3}, "shares_within_0.3_eV_of_the_conduction_band_bottom_percent": {"Y 4d": 83, "Se 4p": 10, "the rest": 7}, "shares_of_the_highest_filled_state_percent": {"Se 4p": 88, "Y 4d": 9, "the rest": 3}, "shares_of_the_lowest_empty_state_percent": {"Y 4d": 76, "Se 4p": 14, "the rest": 10}}, "structure": {"cell": {"a": 7.103, "b": 4.117, "c": 10.027, "beta": 99.83}, "sites": [["Y", "2e", 0.1537, 0.25, 0.142], ["Y", "2e", 0.2672, 0.25, 0.5312], ["Se", "2e", 0.5161, 0.25, 0.3311], ["Se", "2e", 0.7693, 0.25, 0.0212], ["Se", "2e", 0.9324, 0.25, 0.651]], "relaxed_in": "r²SCAN+rVV10", "starting_structure": "a calculated one from the Alexandria database"}, "ground_state": {"method": "r²SCAN+rVV10", "program": "our DFT code", "energy_above_hull_meV_per_atom": 60, "magnetic_order": "none"}, "notes_on_the_results": {"notes": ["Part of Y 4d lies far down, among the s bands, which pull its lower mark down to −10.4 eV, and can pull its centre too, which comes out at −2.70 eV, so neither is given as a value.", "The remaining notes are on the crystal's structure and ground state.", "The crystal lies 60 meV per atom above another structure of this formula, one from the Materials Project in space group Fddd."]}, "run_times": {"this_property": ["Our DFT code, r²SCAN+rVV10 single point with density of states (10 atoms, 72 k-points, 672-point k-mesh for the density of states): 48 s on 16 vCPUs (Intel Xeon)."]}}